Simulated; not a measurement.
{"formula": "Ba2YUS6", "space_group": "P2_1/c", "property": "band gap", "method": {"name": "HSE06, without phonons or spin–orbit coupling", "program": "dft", "known_error": "We have no test on such magnets, and in our tests on four magnetic dioxides of actinides HSE06 missed the measured gap by 0.3 eV on average."}, "notes": ["Whether the gap is direct is judged in the zone of the magnetic cell, which is twice as large as the crystal's primitive cell and folds its bands.", "Spin–orbit coupling, which is left out, splits a partly filled f shell, and may change this gap markedly.", "The remaining notes are on the crystal's structure and ground state.", "A partly filled 5f shell has several states in r²SCAN, and a calculation can end in one that is up to 0.1 eV per atom above the lowest, with another gap and another ranking of the magnetic orders.", "The ground state's moments on uranium are the spins alone, without the orbital moments that spin–orbit coupling brings. The real moments on uranium, and their order, may be quite different, or they may vanish.", "r²SCAN puts the filled 5f levels of uranium too high and the empty ones too low, so the real gap may be much wider than r²SCAN's.", "r²SCAN+rVV10 can choose the wrong magnetic order, or give one to a crystal that really has none."], "caution": "The crystal's structure or ground state is in some doubt; see the notes after the results.", "structure": {"cell": {"a": 7.168, "b": 7.399, "c": 12.529, "beta": 124.9}, "sites": [["Ba", "4e", 0.2658, 0.0605, 0.7498], ["Y", "2a", 0, 0, 0], ["U", "2d", 0.5, 0, 0.5], ["S", "4e", 0.1704, 0.0169, 0.2546], ["S", "4e", 0.2501, 0.6988, 0.0432], ["S", "4e", 0.3473, 0.2086, 0.0446]], "relaxed_in": "r²SCAN+rVV10", "starting_structure": "a calculated one from the Alexandria database"}, "values": {"band_gap_eV": 2.61, "gap_type": "indirect, but nearly direct", "least_direct_gap_eV": 2.64, "band_gap_with_spin_orbit_eV": null}, "ground_state": {"method": "r²SCAN+rVV10", "program": "dft", "energy_above_hull_meV_per_atom": 0, "band_gap_eV": 1.4, "band_gap_with_spin_orbit_eV": 1.19, "magnetic_order": "antiferromagnetic"}, "notes_on_the_results": {"notes": ["HSE06 with spin–orbit coupling isn't set up here for magnets. The change that the coupling makes in r²SCAN+rVV10 would leave a gap of 2.40 eV, but what it does to this partly filled shell there needn't hold in HSE06.", "The remaining notes are on the crystal's structure and ground state.", "The spins lie 7.2 Å or more apart and hardly couple, so they would be paramagnetic at all but the lowest temperatures.", "The ground state's band edges weren't searched for again with spin–orbit coupling, so its gap with that may be too wide."]}, "run_times": {"this_property": ["HSE06 single point with band energies, 2 runs (40 atoms, 9 k-points, bands at 8 k-points, spin-polarised): 23 to 25 min each on 32 vCPUs (Intel Xeon).", "PBEsol+U single point, 2 runs (40 atoms, 2 k-points, spin-polarised): 50 to 74 s each on 4 vCPUs (Intel Xeon).", "PBEsol+U search for the lowest filling of the orbitals (40 atoms, 2 k-points, spin-polarised, light settings): 63 s on 4 vCPUs (Intel Xeon).", "Together these used 26 vCPU-hours."]}}